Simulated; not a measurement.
{"formula": "BaZnMoF7", "space_group": "P2_1/c", "property": "electric field gradients and quadrupole couplings", "method": {"name": "r²SCAN+U (U = 2.7 eV on Mo)", "program": "dft", "known_error": "In our tests on 74 crystals, none a known magnet or with a U, 83 quadrupole couplings lay typically 10% from the measured ones, but small ones can be far off, and in four salts with nearly degenerate d orbitals Fe's Mössbauer splittings were mostly 1.6 to 3 times too large."}, "notes": ["The gradients are for atoms at rest. Vzz is the tensor's principal value of largest size. A coupling is the size of eQVzz/h, for the isotope's tabulated quadrupole moment Q (Stone, IAEA, INDC(NDS)-0833, 2021). A site's number counts its element's sites in the structure's order.", "The gradients are those of the magnetic state, whose order, uneven filling of the orbitals or slight distortion can give a site a gradient or an asymmetry that the structure's symmetry forbids. Where it makes a site's atoms differ, the largest is given. An NQR line leaves out the hyperfine field of that order, which would split it.", "The remaining notes are on the crystal's structure and ground state.", "The gap in r²SCAN+U may be too narrow, but a U on Mo or W can also open a gap in a crystal that is really a metal.", "r²SCAN+U can choose the wrong magnetic order, or give one to a crystal that really has none."], "caution": "Some of these results are doubtful; see the notes after them.", "structure": {"cell": {"a": 5.665, "b": 10.07, "c": 9.752, "beta": 92.71}, "sites": [["Ba", "4e", 0.2383, 0.1768, 0.0049], ["Zn", "4e", 0.1883, 0.6062, 0.8081], ["Mo", "4e", 0.3053, 0.6099, 0.1829], ["F", "4e", 0.0084, 0.7111, 0.2455], ["F", "4e", 0.0995, 0.5409, 0.6282], ["F", "4e", 0.133, 0.0626, 0.6216], ["F", "4e", 0.2418, 0.7, 0.9915], ["F", "4e", 0.3712, 0.0484, 0.3805], ["F", "4e", 0.3971, 0.538, 0.3723], ["F", "4e", 0.477, 0.7169, 0.7461]], "relaxed_in": "r²SCAN+U (U = 2.7 eV on Mo)", "starting_structure": "a calculated one from the Materials Project"}, "values": {"sites": {"Ba": {"Vzz_1e21_V_per_m2": -5.29, "asymmetry": 0.82, "isotope": "137Ba", "quadrupole_coupling_size_MHz": 30.2, "highest_NQR_line_MHz": 16.7}, "Zn": {"Vzz_1e21_V_per_m2": -4.02, "asymmetry": 0.31, "Vzz_axis": "towards a neighbouring F", "isotope": "67Zn", "quadrupole_coupling_size_MHz": 11.9, "highest_NQR_line_MHz": 3.5}, "Mo": {"Vzz_1e21_V_per_m2": -1.82, "asymmetry": 0.49, "isotope": "95Mo", "quadrupole_coupling_size_MHz": 0.968, "highest_NQR_line_MHz": 0.278}, "F1": {"Vzz_1e21_V_per_m2": 5.54, "asymmetry": 0.64}, "F2": {"Vzz_1e21_V_per_m2": 6.72, "asymmetry": 0.43}, "F3": {"Vzz_1e21_V_per_m2": 7.85, "asymmetry": 0.8}, "F4": {"Vzz_1e21_V_per_m2": 7.53, "asymmetry": 0.21}, "F5": {"Vzz_1e21_V_per_m2": 8.46, "asymmetry": 0.73}, "F6": {"Vzz_1e21_V_per_m2": 7.75, "asymmetry": 0.39}, "F7": {"Vzz_1e21_V_per_m2": -5.42, "asymmetry": 0.85}}}, "ground_state": {"method": "r²SCAN+U", "program": "dft", "energy_above_hull_meV_per_atom": 0, "magnetic_order": "antiferromagnetic", "kind_of_order_is_decided_in_this_method": false}, "notes_on_the_results": {"notes": ["Where the asymmetry is near 1, Vzz's sign and axis say little.", "The remaining notes are on the crystal's structure and ground state.", "The magnetic order is undecided, since the lowest states are too close to rank with confidence.", "The gap depends on the order: in r²SCAN+U and on the same k-points, another state, with a net moment of 1.5 μB per formula unit, has a gap that is 0.10 eV narrower."]}, "run_times": {"this_property": ["r²SCAN+U single point with electric field gradients (40 atoms, 72 k-points, spin-polarised): 2.7 min on 16 vCPUs (Intel Xeon)."]}}